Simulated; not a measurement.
{"step": "CH2C(CH)CH2* → CH2C(C)CH2* + H*", "face": "Ni₂Al₃(10-11)", "about": "Part of a network of reactions for the thermal atomic layer deposition of Ni2Al3 on itself. The slab was cut from the crystal at rev-vdW-DF2's lattice (a = 4.023, c = 4.895 Å), and is 8.5 Å thick, with its lowest 56% of atoms held and Al outermost. In rev-vdW-DF2 it had the lowest surface energy of 27 endings of 9 low-index faces that aren't polar, each in its smallest cell, at chemical potentials midway between those of the film's equilibria with its two neighbouring solids. In rev-vdW-DF2's tests of this slab with Cl, CO and an adatom, a finer k-mesh than the energies' moved an energy of adsorption by up to 0.01 eV (0.9%), a wider cell (where the site was the same) by 0.01 eV (0.9%), and more held layers by 0.04 eV (2.9%), where the percentages are of those energies' mean size.", "method": "Plane-wave PAW DFT in our DFT code. rev-vdW-DF2 made the structures and vibrations, from starts that learned potentials proposed, and r²SCAN+rVV10, optB88-vdW and RPBE are single points on those structures. optB88-vdW is close kin to rev-vdW-DF2, so their agreement shows little, and RPBE has no dispersion, so it binds large fragments too weakly. A star marks what is adsorbed. Each fragment is alone in its cell on a clean face, where a film that grows is crowded and rough. Energies are electronic, with no zero-point energy unless they say so. The slab is Al60Ni30, with its lowest 50 atoms held, in a cell of 1.21 nm² by 25 Å, with a dipole correction. Its k-mesh is 2×2 shifted for structures and 3×3 for energies, which are extrapolated from a Gaussian smearing of 0.2 eV. Each energy had a search for lower electronic states. rev-vdW-DF2's also tested for a magnet, and the other methods have spin only where it found one. Wavenumbers are with the slab held still, so by the reduced mass the stretch of a bond to one of its atoms is too low, by up to about half where that atom is much the lighter. Reactants and products are each at their lowest found, and apart, from runs that aren't among those timed here. Atoms count as bonded within 1.22 times the sum of their covalent radii plus 0.1 Å, and hollows of different stacking aren't told apart.", "search": "The learned potential PET-MAD began 18 scans and 40 guesses with the bonds half made, and refined the lowest, which it also tried at 24 other places. Another learned potential climbed from 32 copies of the lowest tops. DFT tried 4 of the lowest paths, and a lower one may exist. Moves between sites and conformers are taken to be faster than the step. One calculator jumped between all these structures, which is the likely cause of any warning on its trajectory's energy.", "known_errors": ["Against 15 barriers of small molecules on Ru, Rh, Ir and NiAl, derived from measurements (three are those of functionals that match molecular beams, one of them RPBE), the mean absolute error was 0.41 eV (46% of the mean size) in rev-vdW-DF2, 0.50 (55%) in r²SCAN+rVV10, 0.35 (39%) in optB88-vdW and 0.16 (18%) in RPBE. On average rev-vdW-DF2 put the 7 from the gas 0.56 eV (77%) too low, the 5 splittings on the surface 0.29 eV (31%) too low and the 3 recombinations 0.28 eV (22%) too high. In rev-vdW-DF2, 29 differences between them of over 0.2 eV (0.87 on average) were 58% off, and 86% had the right sign. So rev-vdW-DF2 missed our pass mark (0.2 eV and 25%, with differences under 50% off and 85% right in sign). RPBE met it. Trends between faces are barely tested. No measured case had a halogen, a precursor or a large ligand, or was on Mo or a silicide.", "A random 162 steps were searched again on PET-MAD alone, about three times as hard and from another seed. In rev-vdW-DF2 its top was over 0.1 eV lower (about 14% of a typical barrier) in 24, and that much higher in 11. Only 10 of the lower ones were converged saddles that lead to the products, and those were at most 0.5 eV lower.", "As a test of the program alone, VASP made r²SCAN+rVV10 single points on the same structures for 1099 steps of smaller fragments without spin. Its barriers differed from our DFT code's by a mean 0.004 eV (0.6% of their mean size), and by at most 0.03."], "outcome": "The top is a saddle that was converged on DFT's forces, with a negative curvature along its mode. DFT relaxations from its two sides gave the structures before and after it. Those could stop at 0.05 eV/Å, so either may be a shelf and no true minimum.", "top_above_the_reactants_eV": {"rev-vdW-DF2": 1.7, "r²SCAN+rVV10": 1.74, "optB88-vdW": 1.7, "RPBE": 1.76, "range": "0.06 eV, 3% of their mean size (0.04 eV without RPBE)"}, "reaction_energy_eV": {"rev-vdW-DF2": 0.19, "r²SCAN+rVV10": 0.07, "optB88-vdW": 0.14, "RPBE": 0.22, "range": "0.15 eV, 97% of their mean size (0.12 eV without RPBE)", "signs": "agree"}, "rates": {"about": "By transition-state theory, at kT/h over the highest in free energy of the top and the two sides, with no tunnelling, diffusion or count of equivalent paths. Where two fragments meet, a constant is per site, and is to be multiplied by both coverages. The adsorbate's atoms vibrate harmonically on a rigid slab, with imaginary modes and those under 50 cm⁻¹ raised to that, which understates the entropy of what is loosely bound.", "°C": [200, 300, 400], "forward": {"rev-vdW-DF2_zero_point_change_to_the_top_eV": -0.17, "rev-vdW-DF2_prefactor_over_the_top_at_300_°C_per_s": "1.6e+13", "log10_rate_constant_per_s": {"rev-vdW-DF2": [-3.1, -0.2, 1.9], "r²SCAN+rVV10": [-3.5, -0.5, 1.6], "optB88-vdW": [-3.2, -0.3, 1.8], "RPBE": [-3.8, -0.8, 1.4], "range": [0.7, 0.6, 0.5], "range_without_RPBE": [0.4, 0.3, 0.3]}}, "backward": {"rev-vdW-DF2_zero_point_change_to_the_top_eV": -0.04, "rev-vdW-DF2_prefactor_over_the_top_at_300_°C_per_s": "7.6e+12", "log10_rate_constant_per_s": {"rev-vdW-DF2": [-2.8, 0.0, 1.9], "r²SCAN+rVV10": [-4.4, -1.4, 0.8], "optB88-vdW": [-3.3, -0.5, 1.5], "RPBE": [-3.2, -0.4, 1.6], "range": [1.6, 1.4, 1.1], "range_without_RPBE": [1.6, 1.4, 1.1]}}}, "in_rev-vdW-DF2": {"apart": {"CH2C(CH)CH2*": "C to 2 Al; C to 1 Al (×2)", "CH2C(C)CH2*": "C to 4 Al; C to 2 Al; C to 1 Al (×2)", "H*": "H to 1 Al"}, "along_the_path": {"before": {"eV_against_the_top_on_the_structures_mesh": -1.51, "parting_C1–H2_Å": 1.1, "bonded": "C to 2 Al; C to 1 Al (×2)"}, "top": {"eV_against_the_top_on_the_structures_mesh": 0.0, "parting_C1–H2_Å": 1.79, "bonded": "C to 2 Al (×2); H to 1 Al; C to 1 Al (×2)"}, "after": {"eV_against_the_top_on_the_structures_mesh": -1.34, "parting_C1–H2_Å": 4.23, "bonded": "C to 4 Al; H to 1 Al; C to 2 Al; C to 1 Al (×2)"}}, "at_the_top": {"bonds_to_the_slab_Å": {"C1–Al(s)": [1.93, 2.0], "H2–Al(s)": [1.76], "C3–Al(s)": [2.53, 2.54], "C4–Al(s)": [2.1], "C7–Al(s)": [2.06]}, "own_bonds_Å": {"C1–C3": 1.42, "C3–C4": 1.45, "C4–H5": 1.1, "C4–H6": 1.1, "C3–C7": 1.46, "C7–H8": 1.1, "C7–H9": 1.1}, "bader_charge_e": -2.92, "bader_charges_e": {"C1": -1.43, "H2": -0.39, "C3": -0.07, "C4": -0.52, "H5": 0.02, "H6": 0.01, "C7": -0.56, "H8": 0.01, "H9": 0.02}, "work_function_eV": {"clean": 3.87, "with_it": 3.96}, "largest_move_of_a_slab_atom_Å": 0.49, "wavenumbers_cm-1": "1188i 106 145 279 284 348 383 484 551 608 631 651 682 832 894 910 989 1060 1244 1292 1316 1398 1408 2977 2981 3051 3059", "structure_Å": "C1 0.00 0.00 1.19; H2 1.37 -1.12 1.50; C3 -0.23 1.13 2.02; C4 -1.62 1.51 2.26; H5 -2.27 0.67 2.52; H6 -1.79 2.40 2.89; C7 0.85 2.09 2.26; H8 0.62 2.91 2.95; H9 1.81 1.62 2.48; Al(s) 1.52 -0.32 -0.07; Al(s) -1.14 -1.05 0.04; Al(s) -1.88 1.71 0.19; Al(s) 0.96 2.50 0.25"}}, "run_times": ["a search for a fragment's poses with the learned potential PET-MAD (99 atoms): 657 s on 16 vCPUs (Intel Xeon).", "a search for a step's saddles with the learned potential PET-MAD (99 atoms): 858 s on 16 vCPUs (Intel Xeon).", "rev-vdW-DF2 search for a saddle and its ends in our DFT code, with the learned potential PET-MAD choosing the steps, 2 runs (99 atoms): 560 to 1,317 s each on 16 vCPUs (AMD EPYC).", "rev-vdW-DF2 relaxation of a slab in our DFT code (90 atoms): 31 s on 16 vCPUs (AMD EPYC).", "rev-vdW-DF2 single point on a slab in our DFT code, with a search for lower electronic states, 3 runs (90 to 99 atoms): 43 to 650 s each on 16 vCPUs (Intel Xeon).", "r²SCAN+rVV10 single point on a slab in our DFT code, with a search for lower electronic states, 2 runs (90 to 99 atoms): 135 to 374 s each on 16 vCPUs (AMD EPYC, Intel Xeon).", "optB88-vdW single point on a slab in our DFT code, with a search for lower electronic states, 2 runs (90 to 99 atoms): 32 to 52 s each on 16 vCPUs (AMD EPYC).", "RPBE single point on a slab in our DFT code, with a search for lower electronic states, 2 runs (90 to 99 atoms): 42 to 102 s each on 16 vCPUs (AMD EPYC, Intel Xeon).", "searches for saddles and their ends with a learned potential, and not DFT (99 atoms): 17 s on one shared H100.", "rev-vdW-DF2 force constants of an adsorbate by finite differences in our DFT code, 2 runs (99 atoms): 406 to 445 s each on 16 vCPUs (AMD EPYC, Intel Xeon)."]}